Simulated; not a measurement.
{"material": "Cu₃Au(111) on TiO₂-ended SrTiO₃(001) (cubic perovskite structure)", "family": "metal films on oxides and halides", "design": {"metal": "Cu3Au(111)", "substrate": "SrTiO3(001):TiO2"}, "interface": "Cu₃Au(111) on TiO₂-ended SrTiO₃(001) (cubic perovskite structure)", "metal_structure": "L1₂", "model": "A clean film on a clean face, at 0 K. It is strained to a common cell with at least six of its atoms to a layer, and never to a smaller one or a multiple of that, even where the two lattices match, so it usually meets the face at many different sites. The work of adhesion is the work to part them, or twice the metal's surface energy if that is less. The contact angle follows from it by the Young–Dupré equation.", "method": "r²SCAN+rVV10 with PAW at 450 eV, in the DFT code. The learned potential PET-MAD searched for the face's reconstruction and the film's placing, and DFT relaxed the lowest that it found, with the ceramic's lower half held and the film's outer layers rigid. There is no dipole correction. Each material's crystal and surface energy, and an insulator's band edges, were calculated once beforehand, and aren't among this design's timed runs.", "check_against_measurements": {"summary": "The work of adhesion was compared with published wetting, mostly read at second hand (Harding 1970, Ogino 1973, Li 1992, Gladkikh 2015, and others). Nearly all is of liquid drops, whose works were divided by 0.78, the median ratio of the liquids' measured tensions to the calculated surface energies. On 46 pairs, changes were 0.73 J/m² off, against 0.84 for predicting none, but changes of substrate alone were no better than predicting none, and Fe, Co and Ni on silica came out about 1 J/m² too low. So the least change is supported only for a change of metal. A single contact angle, fitted to all pairs, does better, at 0.60. Pairs that reacted in the laboratory were left out, though some are allowed here, such as Ti on MgO. The angle was not scored, and the height and the barrier are unchecked. Three pairs that were found later, on Y₂O₃ and BaTiO₃, were missed by 0.4 to 0.6 J/m², and leave those figures nearly as they are. Only 16 of the listed crystals were compared, so the rest are unchecked, as are films of Sb, Bi and compounds.", "properties": {"work of adhesion": {"bar": "missed, with an error in a change of 0.73 J/m² where at most 0.45 was allowed, and 73% of signs right where 80% were needed", "least_change_taken_as_resolved": "0.8 J/m²"}}, "failed": {"a work of adhesion's change between two substrates": "an error in a change of 0.68 J/m², against a bar of 0.45 and 0.60 for predicting no change"}}, "known_limit": "The work to part is the strained film's, while the metal's surface energy is the unstrained one. The contact angle, the cap on the work of adhesion and any interface energy therefore mix the two, and may be biased where the strain changes the film's area by over 5%, as it does in this cell. The size of that bias wasn't calculated.", "warnings": ["A barrier below about 1 eV may be no barrier at all, since r²SCAN's Fermi level stops near its own conduction edge, which lies up to 0.8 eV below HSE06's.", "There is no Hubbard U, and no spin unless the metal is a magnet, so electrons that pass to the oxide's cations are poorly described.", "The film is perfectly ordered, and none of its elements is let gather at a face. Its contact angle is only formal."], "work_of_adhesion_J_per_m2": 1.05, "work_to_part_J_per_m2": 1.05, "work_to_part_before_sides_relax_J_per_m2": 1.47, "work_to_part_by_PET_MAD_J_per_m2": 0.69, "given_back_as_sides_relax_J_per_m2": {"film": 0.18, "ceramic": 0.23}, "contact_angle_degrees": 111, "metal_surface_energy_J_per_m2": 1.63, "ceramic_surface_energy_mean_of_both_faces_J_per_m2": 1.43, "first_layer_above_highest_ceramic_atom_angstrom": 2.13, "first_layer_to_nearest_ceramic_atom": {"Au–Sr": {"least_angstrom": 4.37, "mean_angstrom": 4.65, "film_atoms": 3, "film_atoms_near_the_least": 2, "near_means_within_angstrom": 0.35}, "Au–O": {"least_angstrom": 2.74, "mean_angstrom": 2.81, "film_atoms": 3, "film_atoms_near_the_least": 3, "near_means_within_angstrom": 0.35}, "Au–Ti": {"least_angstrom": 2.72, "mean_angstrom": 2.93, "film_atoms": 3, "film_atoms_near_the_least": 2, "near_means_within_angstrom": 0.35}, "Cu–Sr": {"least_angstrom": 4.22, "mean_angstrom": 4.54, "film_atoms": 9, "film_atoms_near_the_least": 6, "near_means_within_angstrom": 0.35}, "Cu–O": {"least_angstrom": 2.05, "mean_angstrom": 2.41, "film_atoms": 9, "film_atoms_near_the_least": 6, "near_means_within_angstrom": 0.35}, "Cu–Ti": {"least_angstrom": 2.65, "mean_angstrom": 2.9, "film_atoms": 9, "film_atoms_near_the_least": 6, "near_means_within_angstrom": 0.35}}, "in_the_top_angstrom_of_a_cell_of_the_bare_face": "2 O and 1 Ti", "area_angstrom2": 75.9, "film_principal_strains": [0.0488, 0.0092], "angle_as_laid_between_film_shortest_in_plane_bond_and_face_shortest_repeat_degrees": 14.0, "k_mesh": [5, 2, 1], "electron_barrier_with_HSE06_edges_eV": 0.25, "ceramic_HSE06_gap_on_its_mesh_eV": 3.36, "barrier_range_over_the_middle_atoms_eV": 0.29, "barrier_definition": "The bulk's HSE06 conduction edge, lined up on the electrostatic potential at the slab's middle atoms, less the slab's r²SCAN+rVV10 Fermi level. The range is the span of those atoms' line-ups. That span is between single sites of a thin, relaxed slab, and isn't the mean's error. In 173 test designs the innermost atoms alone moved the mean by at most about 0.25 eV.", "bulk_HSE06_and_r2SCAN_edges_seconds_on_16_CPUs": 19, "crystals": ["Cu₃Au is indexed in Pm-3m, with a = 3.716 Å, as DFT relaxed it. It started from the Crystallography Open Database's entry 9013496, which PET-MAD relaxed first."], "structure_relaxed_by_PET_MAD": {"cell_angstrom": [[3.897, 3.897, 0.0], [-11.691, 7.794, 0.0], [0.0, 0.0, 29.495]], "elements": ["Sr", "Sr", "Sr", "Sr", "Sr", "O", "O", "O", "O", "O", "Ti", "Ti", "Ti", "Ti", "Ti", "O", "O", "O", "O", "O", "O", "O", "O", "O", "O", "Sr", "Sr", "Sr", "Sr", "Sr", "O", "O", "O", "O", "O", "Ti", "Ti", "Ti", "Ti", "Ti", "O", "O", "O", "O", "O", "O", "O", "O", "O", "O", "Sr", "Sr", "Sr", "Sr", "Sr", "O", "O", "O", "O", "O", "Ti", "Ti", "Ti", "Ti", "Ti", "O", "O", "O", "O", "O", "O", "O", "O", "O", "O", "Cu", "Cu", "Cu", "Cu", "Cu", "Cu", "Cu", "Cu", "Cu", "Au", "Au", "Au", "Cu", "Cu", "Cu", "Cu", "Cu", "Cu", "Cu", "Cu", "Cu", "Au", "Au", "Au", "Cu", "Cu", "Cu", "Cu", "Cu", "Cu", "Cu", "Cu", "Cu", "Au", "Au", "Au", "Cu", "Cu", "Cu", "Cu", "Cu", "Cu", "Cu", "Cu", "Cu", "Au", "Au", "Au"], "positions_angstrom": [[-7.793, 7.795, 5.688], [-3.896, 3.898, 5.688], [-3.896, 7.795, 5.688], [-11.69, 7.795, 5.688], [0.001, 3.898, 5.688], [-5.846, 9.743, 5.5], [-1.949, 5.846, 5.5], [-5.846, 5.846, 5.5], [1.948, 1.948, 5.5], [-1.949, 1.948, 5.5], [-5.844, 9.743, 7.4], [-1.947, 5.846, 7.4], [-5.844, 5.846, 7.4], [-9.741, 9.743, 7.4], [-1.947, 1.949, 7.4], [-7.794, 9.743, 7.446], [-3.897, 5.846, 7.446], [-7.794, 5.846, 7.446], [0.0, 1.949, 7.446], [0.0, 5.846, 7.446], [-5.844, 7.794, 7.447], [-1.947, 3.897, 7.447], [-5.844, 3.897, 7.447], [-9.741, 7.794, 7.447], [1.95, 3.897, 7.447], [-7.794, 7.794, 9.417], [-3.897, 3.897, 9.417], [-3.897, 7.794, 9.417], [0.0, 0.0, 9.417], [0.0, 3.897, 9.417], [-5.846, 9.743, 9.417], [-1.949, 5.846, 9.417], [-5.846, 5.846, 9.417], [1.948, 1.948, 9.417], [-1.949, 1.948, 9.417], [-5.857, 9.728, 11.328], [-1.985, 5.837, 11.323], [-5.865, 5.82, 11.318], [1.921, 1.946, 11.318], [-1.956, 1.932, 11.314], [-7.781, 9.746, 11.427], [-3.9, 5.842, 11.347], [-7.776, 5.86, 11.354], [0.014, 1.973, 11.319], [0.009, 5.851, 11.442], [-5.826, 7.795, 11.418], [-1.943, 3.905, 11.401], [-5.842, 3.891, 11.348], [-9.742, 7.819, 11.39], [1.971, 3.914, 11.344], [-7.833, 7.783, 13.328], [-3.926, 3.863, 13.33], [-3.942, 7.768, 13.354], [-7.8, 11.671, 13.337], [-0.023, 3.872, 13.308], [-5.727, 9.803, 13.313], [-2.073, 5.891, 13.361], [-5.814, 5.729, 13.373], [1.87, 2.081, 13.36], [-1.791, 1.922, 13.338], [-5.929, 9.652, 15.158], [-1.975, 5.809, 15.224], [-5.877, 5.788, 15.245], [-9.781, 9.707, 15.228], [-2.018, 1.934, 15.182], [-7.76, 9.8, 15.117], [-3.833, 6.067, 15.478], [-7.777, 5.668, 15.414], [0.06, 2.207, 15.433], [0.012, 5.736, 15.026], [-5.939, 7.794, 15.064], [-2.127, 3.91, 15.351], [-5.596, 3.928, 15.455], [-9.706, 7.858, 15.19], [2.116, 4.022, 15.522], [-1.522, 7.964, 17.509], [-11.753, 10.504, 17.468], [-6.67, 9.319, 17.842], [-4.024, 8.889, 17.436], [-10.321, 15.17, 17.517], [-9.065, 9.913, 17.883], [-3.439, 6.126, 17.522], [-9.757, 12.432, 17.57], [-4.588, 11.408, 17.706], [-5.929, 6.841, 17.764], [-12.328, 13.237, 17.686], [-7.141, 11.868, 17.695], [-4.338, 7.224, 19.722], [-10.838, 13.742, 19.699], [-9.658, 8.492, 19.823], [-7.038, 7.85, 19.84], [-1.85, 6.548, 19.687], [-8.346, 13.076, 19.688], [-2.471, 9.083, 19.679], [-12.894, 11.729, 19.698], [-7.664, 10.532, 19.851], [-5.026, 9.785, 19.75], [-3.792, 4.597, 19.648], [-10.338, 11.125, 19.743], [-3.583, 10.275, 21.85], [-13.975, 12.873, 21.85], [-8.779, 11.574, 21.85], [-4.882, 5.729, 21.85], [-11.377, 12.224, 21.85], [-6.181, 10.925, 21.85], [-5.532, 8.327, 21.85], [-12.027, 14.822, 21.85], [-10.728, 9.626, 21.85], [-2.934, 7.677, 21.85], [-9.429, 14.172, 21.85], [-8.13, 8.976, 21.85], [-1.418, 8.11, 23.995], [-11.81, 10.708, 23.995], [-6.614, 9.409, 23.995], [-4.016, 8.76, 23.995], [-10.511, 15.255, 23.995], [-9.212, 10.059, 23.995], [-3.367, 6.162, 23.995], [-9.862, 12.657, 23.995], [-4.666, 11.358, 23.995], [-5.965, 6.811, 23.995], [-12.46, 13.306, 23.995], [-7.264, 12.007, 23.995]]}, "structure_relaxed_by_DFT": {"cell_angstrom": [[3.897, 3.897, 0.0], [-11.691, 7.794, 0.0], [0.0, 0.0, 29.495]], "elements": ["Sr", "Sr", "Sr", "Sr", "Sr", "O", "O", "O", "O", "O", "Ti", "Ti", "Ti", "Ti", "Ti", "O", "O", "O", "O", "O", "O", "O", "O", "O", "O", "Sr", "Sr", "Sr", "Sr", "Sr", "O", "O", "O", "O", "O", "Ti", "Ti", "Ti", "Ti", "Ti", "O", "O", "O", "O", "O", "O", "O", "O", "O", "O", "Sr", "Sr", "Sr", "Sr", "Sr", "O", "O", "O", "O", "O", "Ti", "Ti", "Ti", "Ti", "Ti", "O", "O", "O", "O", "O", "O", "O", "O", "O", "O", "Cu", "Cu", "Cu", "Cu", "Cu", "Cu", "Cu", "Cu", "Cu", "Au", "Au", "Au", "Cu", "Cu", "Cu", "Cu", "Cu", "Cu", "Cu", "Cu", "Cu", "Au", "Au", "Au", "Cu", "Cu", "Cu", "Cu", "Cu", "Cu", "Cu", "Cu", "Cu", "Au", "Au", "Au", "Cu", "Cu", "Cu", "Cu", "Cu", "Cu", "Cu", "Cu", "Cu", "Au", "Au", "Au"], "positions_angstrom": [[-7.793, 7.795, 5.688], [-3.896, 3.898, 5.688], [-3.896, 7.795, 5.688], [-11.69, 7.795, 5.688], [0.001, 3.898, 5.688], [-5.846, 9.743, 5.5], [-1.949, 5.846, 5.5], [-5.846, 5.846, 5.5], [1.948, 1.948, 5.5], [-1.949, 1.948, 5.5], [-5.844, 9.743, 7.4], [-1.947, 5.846, 7.4], [-5.844, 5.846, 7.4], [-9.741, 9.743, 7.4], [-1.947, 1.949, 7.4], [-7.794, 9.743, 7.446], [-3.897, 5.846, 7.446], [-7.794, 5.846, 7.446], [0.0, 1.949, 7.446], [0.0, 5.846, 7.446], [-5.844, 7.794, 7.447], [-1.947, 3.897, 7.447], [-5.844, 3.897, 7.447], [-9.741, 7.794, 7.447], [1.95, 3.897, 7.447], [-7.794, 7.794, 9.417], [-3.897, 3.897, 9.417], [-3.897, 7.794, 9.417], [0.0, 0.0, 9.417], [0.0, 3.897, 9.417], [-5.846, 9.743, 9.417], [-1.949, 5.846, 9.417], [-5.846, 5.846, 9.417], [1.948, 1.948, 9.417], [-1.949, 1.948, 9.417], [-5.851, 9.732, 11.327], [-1.972, 5.842, 11.315], [-5.856, 5.824, 11.311], [1.926, 1.946, 11.316], [-1.946, 1.934, 11.315], [-7.794, 9.744, 11.423], [-3.909, 5.847, 11.336], [-7.784, 5.843, 11.342], [0.002, 1.964, 11.302], [-0.003, 5.845, 11.446], [-5.851, 7.788, 11.416], [-1.958, 3.904, 11.399], [-5.845, 3.888, 11.334], [-9.751, 7.812, 11.378], [1.952, 3.911, 11.337], [-7.84, 7.775, 13.318], [-3.929, 3.869, 13.328], [-3.948, 7.769, 13.341], [-7.811, 11.673, 13.337], [-0.018, 3.865, 13.312], [-5.718, 9.805, 13.299], [-2.091, 5.912, 13.348], [-5.811, 5.719, 13.361], [1.842, 2.08, 13.341], [-1.78, 1.926, 13.328], [-5.941, 9.647, 15.142], [-1.978, 5.809, 15.195], [-5.888, 5.794, 15.227], [-9.783, 9.693, 15.21], [-2.017, 1.933, 15.176], [-7.783, 9.768, 15.063], [-3.831, 6.075, 15.467], [-7.786, 5.671, 15.392], [0.048, 2.21, 15.417], [0.005, 5.746, 14.995], [-5.941, 7.792, 15.024], [-2.132, 3.922, 15.324], [-5.597, 3.939, 15.45], [-9.751, 7.846, 15.149], [2.1, 4.014, 15.473], [-1.548, 7.962, 17.493], [-11.725, 10.478, 17.435], [-6.665, 9.299, 17.814], [-4.038, 8.904, 17.408], [-10.269, 15.155, 17.505], [-9.054, 9.919, 17.839], [-3.42, 6.133, 17.499], [-9.742, 12.421, 17.541], [-4.575, 11.409, 17.694], [-5.916, 6.833, 17.743], [-12.296, 13.246, 17.65], [-7.118, 11.849, 17.65], [-4.328, 7.218, 19.686], [-10.818, 13.733, 19.658], [-9.646, 8.487, 19.772], [-7.034, 7.838, 19.8], [-1.849, 6.532, 19.646], [-8.34, 13.059, 19.643], [-2.468, 9.072, 19.643], [-12.885, 11.728, 19.663], [-7.663, 10.527, 19.796], [-5.027, 9.778, 19.706], [-3.79, 4.584, 19.594], [-10.34, 11.112, 19.69], [-3.579, 10.271, 21.781], [-13.971, 12.869, 21.781], [-8.775, 11.57, 21.781], [-4.878, 5.724, 21.781], [-11.373, 12.219, 21.781], [-6.177, 10.92, 21.781], [-5.527, 8.322, 21.781], [-12.022, 14.817, 21.781], [-10.723, 9.621, 21.781], [-2.929, 7.673, 21.781], [-9.424, 14.168, 21.781], [-8.125, 8.972, 21.781], [-1.414, 8.106, 23.927], [-11.806, 10.704, 23.927], [-6.61, 9.405, 23.927], [-4.012, 8.755, 23.927], [-10.507, 15.25, 23.927], [-9.208, 10.054, 23.927], [-3.362, 6.157, 23.927], [-9.857, 12.652, 23.927], [-4.661, 11.353, 23.927], [-5.96, 6.807, 23.927], [-12.455, 13.302, 23.927], [-7.259, 12.003, 23.927]]}, "notes_on_the_results": {"warnings": ["The ceramic's top, from which the height is taken, is at its highest O, and 0.23 Å above the bare face's. Of the atoms in its outer 1 Å, 5 of 10 O have risen by 0.15 to 0.23 Å and 3 of 10 O have sunk by 0.18 to 0.24 Å. The rest have kept their heights within 0.1 Å."]}, "run_times": ["search of a film's placings with PET-MAD (123 atoms): 176 s on 16 vCPUs (AMD EPYC).", "r²SCAN+rVV10 relaxation of a slab, 5 runs (48 to 123 atoms): 172 to 547 s each on 16 vCPUs (AMD EPYC, Intel Xeon).", "r²SCAN+rVV10 levels of a slab (123 atoms): 145 s on 16 vCPUs (Intel Xeon)."]}